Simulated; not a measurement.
{"formula": "YTi2Co9", "space_group": "R-3m", "property": "relaxed structure and formation energy", "method": {"name": "r²SCAN", "program": "dft", "known_error": "On magnetic metals in our tests, it missed measured formation enthalpies by 0.08 eV per atom and volumes by 2% on average. Its competing phases and elements may have used any of our builds. Put on one zero, their energies agreed within 0.13 meV per atom in nine of ten, but about one magnetic run in fifty ended in another state."}, "notes": ["A learned potential took the relaxation's first steps, and DFT finished it. No distortion of lower symmetry was looked for, except any that an order of spins or orbitals brings, so the crystal may be unstable against one.", "The hull is built from a list of measured and predicted phases of these elements, in the same method. Most of those were relaxed by a learned potential and then loosely by DFT, which in a few left the potential's cell as it was.", "In our tests the cohesive energies of 22 transition metals missed by 0.4 eV per atom on average, and a compound carries its elements' errors in proportion.", "The states at the Fermi level are averaged over about 0.1 eV.", "A label such as Co1 counts that element's sites, in the structure's order.", "The formation energy is relative to hcp Y (ferromagnetic in r²SCAN, unlike the real metal; the moments lower that metal by about 40 meV per Y atom), ω-Ti (lower in r²SCAN than its usual form) and ferromagnetic fcc Co (lower in r²SCAN than its usual form).", "Our list of phases has no other structure of this formula, so none was compared.", "r²SCAN puts the magnetic metals Cr, Fe and Co too low in energy beside many of their compounds, so one that has been made can seem unstable, most of all where that element is among its competing phases. In our tests, the formation energies of CoSb, Co₂P, Zr₂Co, HfCo₂, FeGe, FeSi and Cr₃Si lay about 0.1 to 0.2 eV per atom above measured ones, but those of Pt's alloys with Cr or Fe (CrPt₃, FePt, FePt₃ and Fe₃Pt) lay about as far below.", "r²SCAN can give a metal moments that are too large, or that the real one lacks, and can choose the wrong order."], "values": {"formation_energy_eV_per_atom": -0.139, "energy_above_hull_meV_per_atom": 49, "cohesive_energy_eV_per_atom": 4.81, "band_gap_eV": 0.0, "states_at_fermi_level_per_eV_per_atom": 1.05, "unenhanced_sommerfeld_coefficient_mJ_per_K2_per_mol_of_atoms": 2.47, "density_g_per_cm3": 7.62, "volume_Å3_per_atom": 12.98, "magnetic_order": "ferrimagnetic", "kind_of_order_is_decided_in_this_method": true, "net_moment_μB_per_formula_unit": 11.3, "dimensions_of_bonding": 3, "is_polar": false, "nearest_neighbours_Å": {"Co–Co": 2.34, "Ti–Co": 2.75, "Y–Co": 2.78}, "neighbours": {"Y": "18 Co (6 at 2.78 and 12 at 3.14 Å) and 2 Ti at 3.33 Å", "Ti": "12 Co (6 at 2.75, 3 at 2.76 and 3 at 2.84 Å), 3 Ti at 2.99 Å and 1 Y at 3.33 Å", "Co1": "6 Co at 2.34 Å and 6 Ti at 2.84 Å [icosahedron]", "Co2": "9 Co (3 at 2.42, 3 at 2.47 and 3 at 2.79 Å) and 3 Y at 2.78 Å", "Co3": "7 Co at 2.34 to 2.47 Å, 3 Ti (2 at 2.75 and 1 at 2.76 Å) and 2 Y at 3.14 Å [icosahedron]"}, "lowest_mixture_of_other_formulas": [{"formula": "Y2TiCo16", "space_group": "R3m", "share_of_atoms": 0.71, "formation_energy_eV_per_atom": -0.11, "structure_is_by_analogy": true}, {"formula": "TiCo", "space_group": "Pm-3m", "share_of_atoms": 0.259, "formation_energy_eV_per_atom": -0.408, "structure_is_from": "the Materials Project"}, {"formula": "Y3Co8", "space_group": "Im-3m", "share_of_atoms": 0.032, "formation_energy_eV_per_atom": -0.14, "structure_is_by_analogy": true}], "energy_above_that_mixture_meV_per_atom": 49}, "structure": {"cell": {"a": 4.821, "c": 23.21}, "sites": [["Y", "3a", 0, 0, 0], ["Ti", "6c", 0, 0, 0.1433], ["Co", "3b", 0, 0, 0.5], ["Co", "6c", 0, 0, 0.3356], ["Co", "18h", 0.163, 0.837, 0.247]], "relaxed_in": "r²SCAN", "before_relaxation": {"source": "a calculated one from the Alexandria database", "space_group": "R-3m", "cell": {"a": 4.811, "c": 23.357}, "sites": [["Y", "3a", 0, 0, 0], ["Ti", "6c", 0, 0, 0.1417], ["Co", "3b", 0, 0, 0.5], ["Co", "6c", 0, 0, 0.3361], ["Co", "18h", 0.1626, 0.8374, 0.2468]]}}, "notes_on_the_results": {"notes": ["The relaxed crystal is itself among the listed phases, one from Alexandria."]}, "run_times": {"relaxation_and_ground_state": ["The learned potential PET-OMat, first guess at the structure, which DFT may not use (12 atoms): 8 s on 4 vCPUs (AMD EPYC).", "r²SCAN single point, 9 runs (12 atoms, spin-polarised): from 26 s (64 k-points) to 10 min (242 k-points, light settings) on 4 vCPUs (AMD EPYC), summing to 26 min.", "r²SCAN single point, 9 runs (12 atoms, spin-polarised): from 33 s to 3.0 min (both of those: 242 k-points, light settings) on 16 vCPUs (AMD EPYC), summing to 18 min.", "r²SCAN relaxation, 2 runs (12 atoms, 256 k-points, spin-polarised): 34 s (2 steps) and 1.8 min (7 steps) on 16 vCPUs (AMD EPYC).", "r²SCAN single point, 5 runs (12 atoms, 242 k-points, light settings): from 10 s to 32 s (spin-polarised) on 4 vCPUs (AMD EPYC), summing to 2.0 min.", "r²SCAN single point, 57 runs (spin-polarised, light settings): from 8 s (24 atoms, 121 k-points) to 69 s (12 atoms, 242 k-points) on 16 vCPUs, summing to 29 min.", "r²SCAN relaxation (12 atoms, 256 k-points, spin-polarised, 7 steps): 24 s on 16 vCPUs (AMD EPYC).", "r²SCAN single point with band energies (12 atoms, 700 k-points, bands at 154 k-points, spin-polarised): 65 s on 16 vCPUs (AMD EPYC).", "Together these used 16 vCPU-hours."]}}